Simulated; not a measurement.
{"formula": "Ca4AsSe2I", "space_group": "P2/m", "property": "refractive index and optical absorption", "method": {"name": "r²SCAN+rVV10 by independent particles, moved to HSE06's gap, without excitons, local fields, phonons or spin–orbit coupling", "program": "dft", "known_error": "In our tests on 54 crystals with direct gaps over 1.2 eV, it missed the refractive index measured below the gap by 3% on average, while Abbe numbers were about a quarter too high, and absorption near the edge was often only half the measured."}, "notes": ["If p, d or f levels of I form a band edge, spin–orbit coupling mixes them, which can brighten a weak or forbidden transition, though not one that parity forbids, and can shrink the spread between polarisations.", "The onsets share the error of HSE06's gap. In our tests on 150 semiconductors to which it gave 1 to 4 eV, HSE06 missed the measured gap by 0.3 eV on average, and was up to about 1 eV too narrow in ionic ones."], "caution": "Some of these results are doubtful; see the notes after them.", "structure": {"cell": {"a": 7.366, "b": 4.278, "c": 7.423, "beta": 108.74}, "sites": [["Ca", "2m", 0.2673, 0, 0.7813], ["Ca", "2n", 0.2495, 0.5, 0.2294], ["As", "1a", 0, 0, 0], ["Se", "1e", 0.5, 0.5, 0], ["Se", "1g", 0.5, 0, 0.5], ["I", "1f", 0, 0.5, 0.5]], "relaxed_in": "r²SCAN+rVV10", "starting_structure": "a calculated one from the Alexandria database"}, "values": {"refractive_index_at_long_wavelengths": 2.42, "electronic_permittivity": 5.86, "refractive_index_at_589_nm": 2.65, "refractive_index_at_589_nm_by_polarisation": {"along b": 2.58, "at 52° from a": 2.6, "at 34° from c": 2.77}, "birefringence_at_long_wavelengths": 0.059, "birefringence_at_589_nm": 0.189, "abbe_number": null, "onset_of_direct_absorption_at_1_per_μm_eV": 1.71, "onset_above_band_gap_eV": 0.42, "onset_of_direct_absorption_at_10_per_μm_eV": 2.93, "direct_absorption_at_589_nm_per_μm": 1.0, "efficiency_of_an_ideal_solar_cell_0.5_μm_thick_by_direct_absorption_percent": 21.8}, "ground_state": {"method": "r²SCAN+rVV10", "program": "dft", "energy_above_hull_meV_per_atom": 65, "magnetic_order": "none"}, "notes_on_the_results": {"notes": ["Every transition is moved up by 0.42 eV, which makes the least direct gap 1.28 eV, as in HSE06. That is also its band gap.", "The transition across r²SCAN+rVV10's least direct gap, at Γ, is weak: its Kane energy 2|p|²/m is 0.23 eV, as a mean over polarisations. The first transition at that point whose mean Kane energy is 1 eV or more lies 1.84 eV higher.", "Direct absorption that is under 1 per μm, but can still matter in a thick piece, begins at the least direct gap of 1.28 eV.", "Some polarisation reaches 1 per μm at 1.33 eV, and at 2.21 eV all of them do, a spread of 0.89 eV. The first polarisation lies along b and the last along a, 90° apart. In between, the strongest absorption falls back to 1.6 per μm, at 1.90 eV.", "Up to 8 eV, the mean ε₂, smoothed by 0.1 eV, has a peak of 7.4 at 6.0 eV.", "Light of 589 nm lies above the direct gap, so the index there is the real part of a complex one, which we haven't tested and which can change fast with the wavelength. The mean index rises by 0.1839 from 656 to 486 nm, for an Abbe number of 9.0, which doesn't count, since the crystal absorbs at or near those wavelengths.", "Sunlight (AM1.5G) offers 36.2 mA/cm² above the band gap of 1.28 eV, of which a film 500 nm thick on a mirror, with no reflection at its front, absorbs 24.2. With only the radiative loss of a perfect absorber with that gap, a film's efficiency would be 21.8%.", "The remaining notes are on the crystal's structure and ground state.", "At its size, the gap in r²SCAN+rVV10 is typically 20 to 40% too narrow, by our tests, and can be under half the real one."]}, "run_times": {"this_property": ["HSE06 single point with band energies (8 atoms, 80 k-points, bands at 5 k-points): 46 s on 16 vCPUs (Intel Xeon).", "r²SCAN+rVV10 single point with independent-particle optics (8 atoms, 128 k-points, 112 bands, k·p interpolation between the k-points): 83 s on 4 vCPUs (Intel Xeon).", "r²SCAN+rVV10 single point with independent-particle optics (8 atoms, 128 k-points, 1 k-point for the optics, 33 empty bands): 40 s on 4 vCPUs (Intel Xeon).", "Together these used 20 vCPU-minutes."]}}